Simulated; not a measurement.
{"formula": "Li4Cu3Cr3Te2O16", "space_group": "P1", "property": "magnetic ground state among collinear orders", "method": {"name": "r²SCAN+U (U = 3 eV on Cu and 1 eV on Cr)", "program": "dft", "known_error": "On oxides and halides with a U in our tests, it told rightly whether a magnet has a net moment or is an antiferromagnet in 158 of 184, missed measured ordered moments by 0.3 μB on average, and gave an order to 10 of 11 that really have none. Its competing phases and elements may have used any of our builds. Put on one zero, their energies agreed within 0.13 meV per atom in nine of ten, but about one magnetic run in fifty ended in another state."}, "notes": ["The moments are spins alone, and a site's is that within a sphere whose radius is about 0.4 of its atom's shortest bond.", "A label such as Cu1 counts that element's sites, in the structure's order.", "The values with spin–orbit coupling rest on a further run, with no atom moved and the spins started along c. All the others leave it out.", "In our tests on ten oxides and oxychlorides of divalent Cu, the gap in r²SCAN with a U missed measured ones by 0.4 eV on average, and was from 1.0 too narrow to 0.4 too wide.", "With a U, an order of the d orbitals can distort a crystal far more than it really does."], "caution": "Some of these results are doubtful; see the notes after them.", "structure": {"cell": {"a": 5.814, "b": 5.881, "c": 9.634, "alpha": 92.2, "beta": 90.33, "gamma": 119.24}, "sites": [["Li", "1a", 0, 0, 0], ["Li", "1a", 0.0127, 0.0169, 0.5079], ["Li", "1a", 0.3476, 0.7104, 0.5729], ["Li", "1a", 0.6773, 0.3484, 0.0755], ["Cu", "1a", 0.1756, 0.3474, 0.2771], ["Cu", "1a", 0.3512, 0.1817, 0.7821], ["Cu", "1a", 0.8463, 0.1905, 0.7795], ["Cr", "1a", 0.1771, 0.8385, 0.2722], ["Cr", "1a", 0.6648, 0.8393, 0.2727], ["Cr", "1a", 0.8215, 0.6687, 0.7646], ["Te", "1a", 0.3354, 0.6668, 0.0027], ["Te", "1a", 0.6778, 0.3515, 0.5004], ["O", "1a", 0.0052, 0.0006, 0.6994], ["O", "1a", 0.0049, 0.0113, 0.1869], ["O", "1a", 0.0461, 0.5413, 0.1349], ["O", "1a", 0.1646, 0.8166, 0.8979], ["O", "1a", 0.1741, 0.3342, 0.9047], ["O", "1a", 0.343, 0.6784, 0.3742], ["O", "1a", 0.3444, 0.1761, 0.4017], ["O", "1a", 0.486, 0.9735, 0.1425], ["O", "1a", 0.5116, 0.5494, 0.1311], ["O", "1a", 0.535, 0.0793, 0.636], ["O", "1a", 0.5559, 0.5444, 0.6282], ["O", "1a", 0.6492, 0.8211, 0.8943], ["O", "1a", 0.6953, 0.3795, 0.8693], ["O", "1a", 0.8276, 0.1693, 0.4045], ["O", "1a", 0.8357, 0.6679, 0.3864], ["O", "1a", 0.9801, 0.5341, 0.6276]], "relaxed_in": "r²SCAN+U (U = 3 eV on Cu and 1 eV on Cr)", "starting_structure": "a calculated one from the Alexandria database"}, "values": {"magnetic_order": "ferrimagnetic", "kind_of_order_is_decided_in_this_method": false, "net_moment_μB_per_formula_unit": 3.0, "magnetisation_T": 0.12, "site_moments_μB": {"Cu1": 0.69, "Cu2": 0.67, "Cu3": -0.69, "Cr3": 1.76, "Cr2": -2.36, "Cr1": 2.36, "O1": -0.04, "O2": 0.06, "O13": -0.08, "O6": 0.07, "O11": -0.05, "O7": 0.03}, "with_spin_orbit": {"sizes_of_spin_moments_μB": {"Cu": 0.68, "Cr": {"from": 1.76, "to": 2.36}}, "net_spin_moment_μB_per_formula_unit": 3.0}, "without_it_on_the_same_k_points": {"sizes_of_spin_moments_μB": {"Cu": 0.68, "Cr": {"from": 1.76, "to": 2.36}}, "net_spin_moment_μB_per_formula_unit": 3.0}, "list_of_orders": [{"order": "spins opposed in none of the Cr–Cr pairs at 2.86 Å, all of the Cu–Cu pairs at 2.86 Å, 3/4 of the Cr–Cu pairs at 2.89 Å, half at 5.70 Å and all at 5.74 Å", "energy_meV_per_magnetic_atom": -14.6}, {"order": "spins opposed in none of the Cr–Cr pairs at 2.86 Å, none of the Cu–Cu pairs at 2.86 Å, half of the Cr–Cu pairs at 2.89 Å, none at 5.70 Å and all at 5.74 Å", "energy_meV_per_magnetic_atom": -10.4}, {"order": "spins opposed in none of the Cr–Cr pairs at 2.86 Å, all of the Cu–Cu pairs at 2.86 Å, 3/4 of the Cr–Cu pairs at 2.89 Å, half at 5.70 Å and none at 5.74 Å", "energy_meV_per_magnetic_atom": -9.0}, {"order": "Cr opposed to Cu (spins opposed in none of the Cr–Cr pairs at 2.86 Å, none of the Cu–Cu pairs at 2.86 Å, all of the Cr–Cu pairs at 2.89 Å, all at 5.70 Å and all at 5.74 Å)", "energy_meV_per_magnetic_atom": -8.5}, {"order": "spins opposed in all of the Cr–Cr pairs at 2.86 Å, all of the Cu–Cu pairs at 2.86 Å, half of the Cr–Cu pairs at 2.89 Å, all at 5.70 Å and all at 5.74 Å", "energy_meV_per_magnetic_atom": -2.5}, {"order": "the ground state's order (spins opposed in all of the Cr–Cr pairs at 2.86 Å, all of the Cu–Cu pairs at 2.86 Å, half of the Cr–Cu pairs at 2.89 Å, all at 5.70 Å and none at 5.74 Å)", "energy_meV_per_magnetic_atom": -1.7}, {"order": "parallel spins", "energy_meV_per_magnetic_atom": 0}]}, "ground_state": {"method": "r²SCAN+U", "program": "dft", "energy_above_hull_meV_per_atom": 29}, "notes_on_the_results": {"notes": ["By their coarse meshes of k-points, the list's energies can be several meV off.", "The crystal's relaxation began in space group Cm with 28 atoms in the primitive cell, and didn't keep that symmetry.", "The magnetic order is undecided, since the runs disagree on how the lowest states rank. One of them has a net moment of 9.0 μB per formula unit, and the values are for another. Spins are opposed in all of the Cr1–Cr2 pairs at 2.83 Å and in none of the Cr3–Cu2 pairs at 2.85 Å.", "This is the lowest state found from 46 collinear starts. The list's distances and energies, per Cu or Cr atom, are from rougher runs with fewer k-points, on the structure relaxed from parallel spins. With the two compared states relaxed and with the full k-points, this state lies 22 meV per Cu or Cr atom below parallel spins. The order that is lowest in the list ends 0.5 meV per Cu or Cr atom above this one. The list leaves out further states, from −7.9 up.", "This order ends lower than in the list, after a relaxation that shifts atoms by up to 0.11 Å.", "The electrons with a U may settle in several states, and this is the lowest that a search found in this cell. The orbitals with a U have less symmetry than the starting structure, and the atoms were free to follow."]}}